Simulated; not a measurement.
{"formula": "ScIrPtSn", "space_group": "F-43m", "property": "Bader charges", "method": {"name": "r²SCAN, with Bader's analysis of the density", "program": "our DFT code", "known_error": "In our tests on over 100 crystals, our DFT code's and VASP's mean charges of an element differed by 0.01 e in the median, and by about 0.3 e at most, in perchlorates, where our DFT code's match a calculation with all the electrons."}, "notes": ["A Bader charge is not an oxidation state: in a salt it's usually smaller, and in an alloy it also counts how the atoms share the space.", "Our own script averages the atoms' charges, and gives any maximum of the density on a bond between two like atoms of a non-metal or metalloid to those atoms.", "Electrons between the atoms, as in an electride, count as an atom's unless the density has a maximum there.", "The values leave out spin–orbit coupling."], "values": {"mean_charges_e": {"Sc": 1.65, "Ir": -1.29, "Pt": -1.13, "Sn": 0.77}, "mean_basin_volumes_Å3": {"Sc": 9.7, "Ir": 22.0, "Pt": 21.2, "Sn": 15.9}}, "structure": {"cell": {"a": 6.504}, "sites": [["Sc", "4a", 0, 0, 0], ["Ir", "4c", 0.25, 0.25, 0.25], ["Pt", "4d", 0.75, 0.75, 0.75], ["Sn", "4b", 0.5, 0.5, 0.5]], "relaxed_in": "r²SCAN", "starting_structure": "a calculated one from the Alexandria database"}, "ground_state": {"method": "r²SCAN", "program": "our DFT code", "energy_above_hull_meV_per_atom": 149, "magnetic_order": "none"}, "run_times": {"this_property": ["Our DFT code, r²SCAN single point with Bader charges (4 atoms, 15×15×15 k-mesh): 22 s on 4 vCPUs (Intel Xeon)."]}}